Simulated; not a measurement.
{"material": "amorphous Y₀.₈Al₀.₂O₁.₅ on GaAs", "family": "amorphous insulators on silicon, germanium and other cubic channels", "design": {"channel": "GaAs", "host": "Y", "guest": "Al", "share": 0.2, "nitrogen": 0}, "what": "one periodic stack of amorphous Y₀.₈Al₀.₂O₁.₅ and GaAs(001), with two interfaces", "formula": "Al10Ga48Y40As40O87", "method": "A stack is periodic, with two abrupt interfaces on GaAs(001), and has no native oxide, interlayer, hydrogen or fixed charge. Both of the channel's faces end in Ga. The insulator has just enough extra anions to take the electrons of the faces' cut bonds. The insulator was melted and quenched between the faces by the learned potential PET-MAD, with every mass set to 25 u, under restraints that keep the channel whole, its back bonds free of anions, the anions apart and the film unpolarised. Then r²SCAN relaxed it for up to about eight steps at one k-point, with the channel's inner planes held, and lined up the two sides by the potentials at their atoms. The insulator's edges are medians over 6 cells of the glass alone, which PET-MAD quenched and r²SCAN relaxed. They are from PBE0 with 1/ε∞ of exact exchange, in one snapshot of PET-MAD's zero-point and 300 K vibrations. The channel's edges are HSE06's at r²SCAN's lattice, with the valence edge raised as spin–orbit coupling raises r²SCAN's. The code is our DFT code, but for the channel's lattice and spin–orbit shift and the glass's ε∞, which are VASP's.", "check_against_measurements": {"summary": "This method failed its check, against internal photoemission from one group on 12 channels and photoemission from seven groups on silicon. Between channels, a change in the insulator's conduction edge over the channel's valence edge was 0.68 eV off (root mean square), where 0.5 was allowed and predicting no change gives 0.70. A change of insulator was 0.69 eV off for electrons, against 0.64, and 0.87 for holes, against 0.92. Without silica, both were about twice as far off as predicting no change. Against internal photoemission, the conduction edges of insulators other than silica lay 0.5 eV too low on silicon, on average, and 0.5 eV too high on germanium. Barriers for holes were 0.7 eV too high on average, and Al₂O₃'s and HfO₂'s on silicon 0.9 to 2.3 eV too high. Nine of the alloy channels weren't compared, SiGe among them. The channel's gap, which the barrier for electrons subtracts, is unchecked, as are the density, the permittivity and the bonds.", "properties": {}}, "caveats": ["The potential feels no long-range field, and it sets where the ions near the interface end up, and so the interface's dipole. Melting eight pairs again in r²SCAN moved their mean barriers by up to 0.7 eV, and the standard errors leave that out.", "A stack has a gap if r²SCAN gives it over 0.3 eV at its one k-point. The others are averaged in, and the mean is unsound if they are the majority.", "By our own rule, a cell is partly crystallised if its cations' strongest Bragg peak is over half a perfect crystal's. Glassy ones have 0.15 to 0.4 of it, and some lie between.", "The hybrid's gaps of these glasses can miss those of real films by about 2 eV either way. Silica's is 9.9 eV against a measured 8.9 (Afanas'ev and Stesmans, 2000)."], "this_stack": {"electron_barrier_ev": 1.935, "hole_barrier_ev": 2.928, "r2scan_gap_at_one_k_point_ev": 1.821}, "mean_of_all_stacks": {"electron_barrier_ev": 2.0, "hole_barrier_ev": 2.864, "percent_with_a_gap": 100.0}, "partly_crystallised": false, "strongest_bragg_peak_of_the_cations": 0.29, "mean_atom_of_the_channel_faces": {"bonds_to_insulator_anions": 2.0, "bonds_to_insulator_cations": 0.0, "bonds_along_the_face": 0.0, "share_with_under_four_bonds": 0.0}, "largest_force_left_ev_angstrom": 0.06, "quench_ps": 13.8, "structure_from_learned_potential": {"lattice_angstrom": [[11.336, 0.0, 0.0], [0.0, 11.336, 0.0], [0.0, 0.0, 31.488]], "sites_fractional": [["Ga", 0.0051, 0.0, 0.449], ["Ga", 0.2141, 0.2318, 0.4479], ["Ga", 0.0124, 0.5217, 0.4517], ["Ga", 0.2182, 0.7429, 0.4531], ["Ga", 0.5117, 0.0235, 0.4526], ["Ga", 0.7313, 0.2456, 0.4512], ["Ga", 0.5236, 0.5028, 0.4549], ["Ga", 0.7349, 0.7184, 0.4546], ["As", 0.1191, 0.3812, 0.4065], ["As", 0.3656, 0.1226, 0.4057], ["As", 0.1195, 0.8717, 0.4025], ["As", 0.3735, 0.6245, 0.4138], ["As", 0.6257, 0.3781, 0.4035], ["As", 0.87, 0.1252, 0.4086], ["As", 0.6232, 0.8707, 0.4128], ["As", 0.8723, 0.6234, 0.4044], ["Ga", 0.9951, 0.2488, 0.3613], ["Ga", 0.248, 0.9975, 0.3593], ["Ga", 0.9957, 0.747, 0.359], ["Ga", 0.2549, 0.503, 0.3623], ["Ga", 0.4979, 0.249, 0.3611], ["Ga", 0.7476, 0.997, 0.3628], ["Ga", 0.4959, 0.749, 0.3641], ["Ga", 0.7504, 0.4996, 0.3591], ["As", 0.125, 0.125, 0.315], ["As", 0.375, 0.375, 0.315], ["As", 0.125, 0.625, 0.315], ["As", 0.375, 0.875, 0.315], ["As", 0.625, 0.125, 0.315], ["As", 0.875, 0.375, 0.315], ["As", 0.625, 0.625, 0.315], ["As", 0.875, 0.875, 0.315], ["Ga", 0.0, 0.0, 0.27], ["Ga", 0.25, 0.25, 0.27], ["Ga", 0.0, 0.5, 0.27], ["Ga", 0.25, 0.75, 0.27], ["Ga", 0.5, 0.0, 0.27], ["Ga", 0.75, 0.25, 0.27], ["Ga", 0.5, 0.5, 0.27], ["Ga", 0.75, 0.75, 0.27], ["As", 0.125, 0.375, 0.225], ["As", 0.375, 0.125, 0.225], ["As", 0.125, 0.875, 0.225], ["As", 0.375, 0.625, 0.225], ["As", 0.625, 0.375, 0.225], ["As", 0.875, 0.125, 0.225], ["As", 0.625, 0.875, 0.225], ["As", 0.875, 0.625, 0.225], ["Ga", 0.0, 0.25, 0.18], ["Ga", 0.25, 0.0, 0.18], ["Ga", 0.0, 0.75, 0.18], ["Ga", 0.25, 0.5, 0.18], ["Ga", 0.5, 0.25, 0.18], ["Ga", 0.75, 0.0, 0.18], ["Ga", 0.5, 0.75, 0.18], ["Ga", 0.75, 0.5, 0.18], ["As", 0.125, 0.125, 0.135], ["As", 0.375, 0.375, 0.135], ["As", 0.125, 0.625, 0.135], ["As", 0.375, 0.875, 0.135], ["As", 0.625, 0.125, 0.135], ["As", 0.875, 0.375, 0.135], ["As", 0.625, 0.625, 0.135], ["As", 0.875, 0.875, 0.135], ["Ga", 0.9956, 0.0075, 0.0893], ["Ga", 0.2489, 0.2531, 0.0899], ["Ga", 0.9948, 0.5052, 0.0888], ["Ga", 0.2475, 0.7567, 0.091], ["Ga", 0.5003, 0.9985, 0.0895], ["Ga", 0.749, 0.2545, 0.0904], ["Ga", 0.4976, 0.5035, 0.0892], ["Ga", 0.7495, 0.751, 0.0882], ["As", 0.1221, 0.3787, 0.0456], ["As", 0.3816, 0.1327, 0.0461], ["As", 0.133, 0.8919, 0.0451], ["As", 0.3707, 0.6341, 0.0452], ["As", 0.6253, 0.3804, 0.0429], ["As", 0.8775, 0.1412, 0.0443], ["As", 0.6197, 0.8703, 0.0416], ["As", 0.8766, 0.6354, 0.0404], ["Ga", 0.9887, 0.2826, 0.9952], ["Ga", 0.2651, 0.0093, 0.9977], ["Ga", 0.0382, 0.7458, 0.0019], ["Ga", 0.2328, 0.5185, 0.0032], ["Ga", 0.5275, 0.2305, 0.9992], ["Ga", 0.7349, 0.0225, 0.0065], ["Ga", 0.4574, 0.7766, 0.9962], ["Ga", 0.7593, 0.4936, 0.9972], ["Y", 0.4857, 0.4738, 0.9297], ["Y", 0.6409, 0.8824, 0.5756], ["O", 0.6466, 0.9898, 0.6865], ["Y", 0.5001, 0.6608, 0.6316], ["O", 0.1019, 0.8921, 0.6724], ["O", 0.6013, 0.1541, 0.4637], ["Al", 0.3424, 0.2811, 0.752], ["Y", 0.854, 0.5335, 0.7198], ["O", 0.4385, 0.2555, 0.5796], ["O", 0.3848, 0.9098, 0.9766], ["O", 0.2884, 0.7018, 0.6332], ["O", 0.7669, 0.1959, 0.6475], ["O", 0.9572, 0.1014, 0.5572], ["Y", 0.1839, 0.0633, 0.7034], ["Y", 0.6606, 0.7367, 0.9108], ["O", 0.3102, 0.4499, 0.9589], ["Y", 0.3439, 0.3852, 0.5409], ["Y", 0.4861, 0.0397, 0.7221], ["O", 0.407, 0.3818, 0.8782], ["O", 0.4487, 0.602, 0.783], ["O", 0.4632, 0.2563, 0.9461], ["Al", 0.9822, 0.8862, 0.8453], ["Y", 0.0017, 0.7421, 0.5286], ["O", 0.4696, 0.7934, 0.5797], ["O", 0.2731, 0.6453, 0.8812], ["O", 0.6105, 0.3867, 0.7987], ["O", 0.1111, 0.9686, 0.8565], ["O", 0.4079, 0.8465, 0.857], ["O", 0.0067, 0.0442, 0.7339], ["O", 0.8304, 0.5494, 0.6523], ["O", 0.053, 0.6447, 0.6604], ["O", 0.0665, 0.245, 0.9465], ["O", 0.1609, 0.5007, 0.7938], ["O", 0.494, 0.7148, 0.6969], ["Y", 0.2622, 0.2807, 0.9245], ["O", 0.8475, 0.2488, 0.8875], ["Al", 0.2511, 0.5579, 0.6136], ["O", 0.1991, 0.2252, 0.7441], ["O", 0.5115, 0.6047, 0.8735], ["O", 0.2602, 0.2155, 0.6505], ["Y", 0.871, 0.7417, 0.6306], ["O", 0.1751, 0.2334, 0.8644], ["Y", 0.5949, 0.1658, 0.533], ["O", 0.7561, 0.2825, 0.5085], ["Y", 0.7241, 0.3905, 0.6409], ["O", 0.011, 0.374, 0.6813], ["O", 0.6958, 0.6144, 0.7484], ["Y", 0.0041, 0.8288, 0.7343], ["Y", 0.9972, 0.4998, 0.612], ["O", 0.807, 0.1532, 0.7601], ["O", 0.2114, 0.4519, 0.6522], ["O", 0.9021, 0.6302, 0.573], ["O", 0.9406, 0.393, 0.7799], ["O", 0.6763, 0.7687, 0.8434], ["Y", 0.565, 0.4689, 0.7316], ["O", 0.9446, 0.4543, 0.4993], ["O", 0.2663, 0.0916, 0.947], ["Y", 0.6396, 0.5931, 0.8171], ["Y", 0.4905, 0.2504, 0.8313], ["Al", 0.4061, 0.7179, 0.8883], ["O", 0.5602, 0.4775, 0.6587], ["O", 0.2445, 0.0015, 0.5777], ["Al", 0.642, 0.1066, 0.6497], ["O", 0.6846, 0.5178, 0.944], ["O", 0.8291, 0.4009, 0.5806], ["Y", 0.858, 0.4336, 0.9073], ["Y", 0.1177, 0.3014, 0.8017], ["O", 0.894, 0.9597, 0.8855], ["Y", 0.9409, 0.286, 0.5412], ["Al", 0.1181, 0.2888, 0.6454], ["Y", 0.2652, 0.0436, 0.5098], ["O", 0.0893, 0.8153, 0.5877], ["O", 0.0242, 0.5036, 0.8856], ["Al", 0.8992, 0.872, 0.9339], ["O", 0.957, 0.9237, 0.4984], ["Y", 0.7416, 0.0902, 0.9061], ["O", 0.6451, 0.5929, 0.4772], ["Y", 0.0514, 0.9979, 0.6065], ["Y", 0.0997, 0.6651, 0.9089], ["Y", 0.4033, 0.3559, 0.6483], ["Y", 0.1426, 0.5294, 0.719], ["Y", 0.4562, 0.0454, 0.9298], ["O", 0.6735, 0.761, 0.6322], ["O", 0.4567, 0.0263, 0.5095], ["O", 0.6117, 0.9365, 0.9058], ["O", 0.2882, 0.9435, 0.7642], ["Y", 0.0281, 0.1357, 0.8869], ["O", 0.3524, 0.993, 0.6767], ["O", 0.0717, 0.3262, 0.5928], ["O", 0.099, 0.6458, 0.4756], ["O", 0.859, 0.8963, 0.5848], ["Y", 0.7916, 0.2916, 0.8097], ["O", 0.0462, 0.1446, 0.6563], ["Al", 0.9226, 0.0652, 0.7796], ["O", 0.4728, 0.7077, 0.942], ["O", 0.7974, 0.4995, 0.8444], ["Y", 0.9799, 0.5638, 0.8183], ["O", 0.8533, 0.7886, 0.6992], ["O", 0.4194, 0.0878, 0.863], ["O", 0.8141, 0.7213, 0.5054], ["O", 0.6573, 0.1291, 0.8439], ["O", 0.8314, 0.7361, 0.9323], ["O", 0.2661, 0.2443, 0.5036], ["O", 0.6283, 0.1149, 0.9729], ["O", 0.1288, 0.6248, 0.979], ["Y", 0.3333, 0.513, 0.8292], ["O", 0.4504, 0.1769, 0.7663], ["Y", 0.3856, 0.0886, 0.6179], ["Y", 0.8945, 0.211, 0.6998], ["O", 0.5459, 0.8861, 0.7633], ["Y", 0.2773, 0.798, 0.5682], ["O", 0.583, 0.052, 0.6006], ["O", 0.2385, 0.8379, 0.5017], ["O", 0.9206, 0.9147, 0.7952], ["O", 0.7169, 0.0136, 0.5293], ["O", 0.04, 0.8276, 0.9497], ["O", 0.3252, 0.3357, 0.8033], ["Y", 0.7855, 0.5295, 0.5262], ["Al", 0.1667, 0.7523, 0.6639], ["Al", 0.8654, 0.9885, 0.5378], ["O", 0.3861, 0.3933, 0.7178], ["O", 0.9941, 0.6363, 0.7522], ["O", 0.7434, 0.3776, 0.711], ["O", 0.0096, 0.7371, 0.8517], ["O", 0.5159, 0.1895, 0.6668], ["O", 0.1176, 0.1059, 0.4682], ["O", 0.2136, 0.7111, 0.7173], ["O", 0.3903, 0.5063, 0.5984], ["Y", 0.3828, 0.7648, 0.749], ["O", 0.4821, 0.4193, 0.5015], ["O", 0.8743, 0.3898, 0.977], ["Y", 0.5841, 0.9338, 0.8332], ["Y", 0.2822, 0.9861, 0.8306], ["Y", 0.6641, 0.8042, 0.7086], ["O", 0.1626, 0.5768, 0.5701], ["O", 0.9752, 0.1638, 0.8188], ["O", 0.8293, 0.9857, 0.9613]]}, "structure_after_r2scan": {"lattice_angstrom": [[11.336, 0.0, 0.0], [0.0, 11.336, 0.0], [0.0, 0.0, 31.488]], "sites_fractional": [["Ga", 0.0083, 0.9939, 0.4464], ["Ga", 0.2162, 0.2256, 0.4477], ["Ga", 0.0175, 0.5158, 0.4512], ["Ga", 0.2199, 0.7396, 0.4515], ["Ga", 0.5122, 0.0199, 0.451], ["Ga", 0.7314, 0.2417, 0.4518], ["Ga", 0.5185, 0.503, 0.4535], ["Ga", 0.7307, 0.7123, 0.4586], ["As", 0.1235, 0.3775, 0.4059], ["As", 0.3678, 0.1214, 0.4048], ["As", 0.1215, 0.8675, 0.4005], ["As", 0.3749, 0.6262, 0.4116], ["As", 0.6248, 0.375, 0.4041], ["As", 0.8715, 0.1238, 0.4085], ["As", 0.6247, 0.8658, 0.4132], ["As", 0.8722, 0.623, 0.4068], ["Ga", 0.9957, 0.2482, 0.3613], ["Ga", 0.2485, 0.9971, 0.3591], ["Ga", 0.9931, 0.7441, 0.3592], ["Ga", 0.2557, 0.5027, 0.362], ["Ga", 0.4984, 0.2485, 0.3608], ["Ga", 0.7473, 0.9954, 0.3632], ["Ga", 0.4971, 0.7497, 0.3633], ["Ga", 0.7499, 0.4992, 0.3604], ["As", 0.125, 0.125, 0.315], ["As", 0.375, 0.375, 0.315], ["As", 0.125, 0.625, 0.315], ["As", 0.375, 0.875, 0.315], ["As", 0.625, 0.125, 0.315], ["As", 0.875, 0.375, 0.315], ["As", 0.625, 0.625, 0.315], ["As", 0.875, 0.875, 0.315], ["Ga", 0.0, 0.0, 0.27], ["Ga", 0.25, 0.25, 0.27], ["Ga", 0.0, 0.5, 0.27], ["Ga", 0.25, 0.75, 0.27], ["Ga", 0.5, 0.0, 0.27], ["Ga", 0.75, 0.25, 0.27], ["Ga", 0.5, 0.5, 0.27], ["Ga", 0.75, 0.75, 0.27], ["As", 0.125, 0.375, 0.225], ["As", 0.375, 0.125, 0.225], ["As", 0.125, 0.875, 0.225], ["As", 0.375, 0.625, 0.225], ["As", 0.625, 0.375, 0.225], ["As", 0.875, 0.125, 0.225], ["As", 0.625, 0.875, 0.225], ["As", 0.875, 0.625, 0.225], ["Ga", 0.0, 0.25, 0.18], ["Ga", 0.25, 0.0, 0.18], ["Ga", 0.0, 0.75, 0.18], ["Ga", 0.25, 0.5, 0.18], ["Ga", 0.5, 0.25, 0.18], ["Ga", 0.75, 0.0, 0.18], ["Ga", 0.5, 0.75, 0.18], ["Ga", 0.75, 0.5, 0.18], ["As", 0.125, 0.125, 0.135], ["As", 0.375, 0.375, 0.135], ["As", 0.125, 0.625, 0.135], ["As", 0.375, 0.875, 0.135], ["As", 0.625, 0.125, 0.135], ["As", 0.875, 0.375, 0.135], ["As", 0.625, 0.625, 0.135], ["As", 0.875, 0.875, 0.135], ["Ga", 0.9977, 0.0044, 0.089], ["Ga", 0.2517, 0.2498, 0.0896], ["Ga", 0.9961, 0.5028, 0.0885], ["Ga", 0.2496, 0.7544, 0.0904], ["Ga", 0.502, 0.9956, 0.0892], ["Ga", 0.7512, 0.2517, 0.0897], ["Ga", 0.5, 0.5004, 0.0889], ["Ga", 0.7513, 0.748, 0.0877], ["As", 0.1229, 0.3731, 0.0455], ["As", 0.383, 0.1272, 0.0448], ["As", 0.1336, 0.8867, 0.044], ["As", 0.3722, 0.6286, 0.0445], ["As", 0.6261, 0.3752, 0.0416], ["As", 0.8786, 0.1355, 0.0432], ["As", 0.6191, 0.8644, 0.0408], ["As", 0.8778, 0.6304, 0.0392], ["Ga", 0.9909, 0.2756, 0.9944], ["Ga", 0.2678, 0.0005, 0.9965], ["Ga", 0.0416, 0.7372, 0.0007], ["Ga", 0.2358, 0.51, 0.0027], ["Ga", 0.5324, 0.2207, 0.9979], ["Ga", 0.7384, 0.0125, 0.0052], ["Ga", 0.4592, 0.7672, 0.994], ["Ga", 0.7624, 0.4855, 0.9955], ["Y", 0.4892, 0.4592, 0.9292], ["Y", 0.6635, 0.8507, 0.5699], ["O", 0.6748, 0.9701, 0.6835], ["Y", 0.5156, 0.6429, 0.6303], ["O", 0.1181, 0.8689, 0.6699], ["O", 0.6047, 0.147, 0.464], ["Al", 0.3511, 0.2544, 0.7522], ["Y", 0.8649, 0.5174, 0.7202], ["O", 0.4498, 0.2343, 0.5778], ["O", 0.3846, 0.8993, 0.9745], ["O", 0.302, 0.6862, 0.6285], ["O", 0.789, 0.1756, 0.6442], ["O", 0.975, 0.0839, 0.555], ["Y", 0.1994, 0.038, 0.7043], ["Y", 0.6653, 0.7215, 0.9095], ["O", 0.3129, 0.4411, 0.9581], ["Y", 0.3344, 0.376, 0.5428], ["Y", 0.5207, 0.0344, 0.7197], ["O", 0.412, 0.3662, 0.877], ["O", 0.4588, 0.582, 0.7797], ["O", 0.469, 0.2484, 0.9447], ["Al", 0.9921, 0.8716, 0.8449], ["Y", 0.9989, 0.7364, 0.5278], ["O", 0.4891, 0.7704, 0.576], ["O", 0.2788, 0.6263, 0.8796], ["O", 0.6178, 0.3644, 0.7976], ["O", 0.1198, 0.9557, 0.8566], ["O", 0.4108, 0.8219, 0.8502], ["O", 0.0144, 0.0252, 0.7314], ["O", 0.8484, 0.5283, 0.652], ["O", 0.0719, 0.6222, 0.6553], ["O", 0.0677, 0.2347, 0.9456], ["O", 0.171, 0.4812, 0.7919], ["O", 0.5079, 0.7026, 0.6946], ["Y", 0.2634, 0.2719, 0.9249], ["O", 0.8523, 0.2347, 0.8848], ["Al", 0.2696, 0.5375, 0.6139], ["O", 0.2067, 0.2041, 0.7431], ["O", 0.5165, 0.5877, 0.8715], ["O", 0.2778, 0.194, 0.649], ["Y", 0.887, 0.7176, 0.6306], ["O", 0.1774, 0.2268, 0.8644], ["Y", 0.6012, 0.1445, 0.5341], ["O", 0.7592, 0.277, 0.509], ["Y", 0.7404, 0.3702, 0.6413], ["O", 0.029, 0.3497, 0.679], ["O", 0.7063, 0.5969, 0.7476], ["Y", 0.0243, 0.8111, 0.7351], ["Y", 0.0145, 0.4762, 0.6099], ["O", 0.8164, 0.1336, 0.7585], ["O", 0.2334, 0.4324, 0.6531], ["O", 0.9173, 0.61, 0.571], ["O", 0.9496, 0.3771, 0.7789], ["O", 0.6784, 0.7541, 0.8419], ["Y", 0.5777, 0.447, 0.7314], ["O", 0.9509, 0.4415, 0.4977], ["O", 0.2705, 0.0838, 0.9457], ["Y", 0.6466, 0.5778, 0.816], ["Y", 0.4946, 0.231, 0.8321], ["Al", 0.4111, 0.7009, 0.8856], ["O", 0.5776, 0.4592, 0.6589], ["O", 0.2611, 0.9825, 0.578], ["Al", 0.6664, 0.0828, 0.6452], ["O", 0.6878, 0.5068, 0.9418], ["O", 0.8435, 0.3836, 0.5798], ["Y", 0.863, 0.4201, 0.9057], ["Y", 0.1253, 0.2849, 0.8007], ["O", 0.9006, 0.9451, 0.8841], ["Y", 0.9526, 0.2687, 0.5398], ["Al", 0.1339, 0.2625, 0.6442], ["Y", 0.2675, 0.0371, 0.5103], ["O", 0.1082, 0.7949, 0.5814], ["O", 0.03, 0.4899, 0.8844], ["Al", 0.9042, 0.8583, 0.9328], ["O", 0.9589, 0.9105, 0.4942], ["Y", 0.7473, 0.0741, 0.9046], ["O", 0.6511, 0.5757, 0.4765], ["Y", 0.0662, 0.9752, 0.6053], ["Y", 0.1069, 0.6508, 0.9084], ["Y", 0.4214, 0.335, 0.647], ["Y", 0.1553, 0.5058, 0.7176], ["Y", 0.4607, 0.035, 0.9297], ["O", 0.6917, 0.7384, 0.6293], ["O", 0.4583, 0.0172, 0.5078], ["O", 0.6141, 0.922, 0.9043], ["O", 0.2558, 0.9035, 0.7628], ["Y", 0.0348, 0.1229, 0.8863], ["O", 0.3773, 0.9788, 0.6805], ["O", 0.0853, 0.3003, 0.5917], ["O", 0.1005, 0.6435, 0.4747], ["O", 0.8819, 0.8761, 0.5817], ["Y", 0.7999, 0.2719, 0.8085], ["O", 0.0638, 0.1195, 0.6551], ["Al", 0.9329, 0.0464, 0.778], ["O", 0.4762, 0.6976, 0.9395], ["O", 0.8055, 0.4867, 0.8423], ["Y", 0.9905, 0.5478, 0.8175], ["O", 0.8703, 0.7645, 0.699], ["O", 0.4256, 0.0638, 0.8617], ["O", 0.7921, 0.7223, 0.5132], ["O", 0.6632, 0.1122, 0.8424], ["O", 0.8378, 0.7218, 0.9299], ["O", 0.262, 0.2355, 0.5039], ["O", 0.6323, 0.1043, 0.971], ["O", 0.1304, 0.6143, 0.9783], ["Y", 0.3429, 0.4951, 0.8275], ["O", 0.4465, 0.1403, 0.7693], ["Y", 0.4044, 0.0675, 0.6179], ["Y", 0.9118, 0.1886, 0.6985], ["O", 0.5529, 0.8747, 0.7607], ["Y", 0.2973, 0.7855, 0.5638], ["O", 0.5993, 0.025, 0.5983], ["O", 0.2517, 0.834, 0.4985], ["O", 0.9344, 0.8967, 0.7939], ["O", 0.7299, 0.9993, 0.5281], ["O", 0.0461, 0.8166, 0.948], ["O", 0.3346, 0.3171, 0.8018], ["Y", 0.7929, 0.51, 0.5266], ["Al", 0.1832, 0.7294, 0.6619], ["Al", 0.878, 0.9757, 0.5362], ["O", 0.4089, 0.3567, 0.7172], ["O", 0.0101, 0.6174, 0.7504], ["O", 0.7591, 0.3574, 0.7106], ["O", 0.0219, 0.7226, 0.85], ["O", 0.5428, 0.1698, 0.6635], ["O", 0.1215, 0.0972, 0.466], ["O", 0.2326, 0.6823, 0.7134], ["O", 0.4107, 0.4876, 0.5997], ["Y", 0.3939, 0.7493, 0.7469], ["O", 0.4463, 0.4364, 0.4976], ["O", 0.8782, 0.3831, 0.9754], ["Y", 0.5846, 0.92, 0.8327], ["Y", 0.2856, 0.9633, 0.8273], ["Y", 0.6797, 0.7858, 0.7076], ["O", 0.1878, 0.5246, 0.5683], ["O", 0.9848, 0.1457, 0.8169], ["O", 0.832, 0.9707, 0.9602]]}, "definitions": "The barrier for holes is the channel's valence edge less the insulator's, and that for electrons is the insulator's conduction edge less the channel's. By our own rule, the glass's valence edge passes over one filled level for every 20 anions, which in oxides usually puts it 0.2 to 0.7 eV under the highest, and with nitrogen can put it further. Its conduction edge passes over up to as many empty levels that are spread over fewer than ten atoms.", "run_times": ["r²SCAN and HSE06 on the channel's crystal in our DFT code (8 atoms): 46 s on 16 vCPUs (Intel Xeon).", "melt, quench and vibrations of the glass with PET-MAD, 6 runs (100 atoms): 1,628 to 1,835 s each on 4 vCPUs (AMD EPYC, Intel Xeon).", "r²SCAN relaxation of the glass in our DFT code, 6 runs (100 atoms): 88 to 340 s each on 16 vCPUs (AMD EPYC, Intel Xeon).", "levels of the glass in our DFT code, once with HSE06 and twice with dielectric-dependent PBE0, 6 runs (100 atoms): 212 to 380 s each on 16 vCPUs (AMD EPYC, Intel Xeon).", "melt and quench of the insulator on the channel with PET-MAD, 10 runs (225 atoms): 539 to 1,290 s each on 16 vCPUs (AMD EPYC, Intel Xeon).", "r²SCAN relaxation of the stack in our DFT code, 10 runs (225 atoms): 206 to 502 s each on 16 vCPUs (AMD EPYC, Intel Xeon)."]}